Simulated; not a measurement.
{"formula": "Ga4SnS7", "space_group": "Pc", "property": "the band gap as a Kohn–Sham gap plus an explicit derivative discontinuity", "method": {"name": "the GLLB-SC potential, starting from the crystal as relaxed in r²SCAN", "program": "GPAW 26.7.0", "run_in": "GLLB-SC", "in_general": "Kuisma and colleagues' potential (2010) models exact exchange, and jumps when an electron is added. It runs self-consistently on the ground state's structure, in any antiferromagnetic order, without spin–orbit coupling. Against measured gaps (Tran and Blaha's list, 2017), at measured cells, ours err by 0.35 eV without bias for 29 common s–p semiconductors. They average 0.8 eV too high for 19 wide-gap insulators, and 0.9 too low for four copper(I) compounds. GPAW gives the levels and the discontinuity, and our own scripts find the band edges. Any check in JDFTx uses pseudopotentials from an atomic solver of our own, since it can't read GPAW's files."}, "values": {"band_gap_in_GLLB-SC_in_eV": 3.65, "excess_of_the_least_direct_gap_over_the_band_gap_in_GLLB-SC_in_eV": 0.17}, "structure": {"cell": {"a": 7.31, "b": 6.42, "c": 12.515, "beta": 106.36}, "sites": [["Ga", "2a", 0, 0.0605, 0], ["Ga", "2a", 0.2491, 0.4251, 0.508], ["Ga", "2a", 0.3703, 0.2469, 0.2424], ["Ga", "2a", 0.5044, 0.0726, 0.0022], ["Sn", "2a", 0.8489, 0.3677, 0.1984], ["S", "2a", 0.0916, 0.0642, 0.1915], ["S", "2a", 0.2163, 0.2435, 0.9294], ["S", "2a", 0.3629, 0.4198, 0.6924], ["S", "2a", 0.4771, 0.2628, 0.4367], ["S", "2a", 0.6029, 0.0608, 0.1935], ["S", "2a", 0.7325, 0.2586, 0.9565], ["S", "2a", 0.9626, 0.2702, 0.4358]], "relaxed_in": "r²SCAN", "starting_structure": "a measured one from the Crystallography Open Database"}, "notes_on_the_results": {"notes": ["Band gap in GLLB-SC, by GPAW, on the structure that r²SCAN gave: 3.65 eV, indirect, from the zone-boundary point k = (0.5, 0, 0) to Γ. The least direct gap is 3.83 eV, at Γ. Here k is in the reciprocal axes of the conventional cell.", "The Kohn–Sham levels lie 2.68 eV apart, and the derivative discontinuity raises the empty ones by 0.98 eV.", "Band gap in r²SCAN itself, by our DFT code in the ground state: 2.70 eV, indirect, from the zone-boundary point k = (0.5, 0, 0) to Γ."]}, "run_times": {"this_calculation": ["GPAW, GLLB-SC ground state and band-edge search (24 atoms, 24 k-points): 13 min on 16 vCPUs (AMD EPYC)."]}}